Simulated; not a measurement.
{"formula": "C9H8O", "space_group": "P2_1/c", "property": "refractive index and optical absorption", "method": {"name": "r²SCAN+rVV10 by independent particles, moved to HSE06's gap, without excitons, local fields, phonons or spin–orbit coupling", "program": "dft", "known_error": "In our tests on three crystals of molecules or rare-gas atoms the refractive index was 6 to 9% too high, partly because their relaxed cells are denser than the measured ones."}, "notes": ["Local fields, which are strong in a molecule or a molecular ion, would lower the index most along its bonds, and can halve the birefringence, though they hardly changed a carbonate's.", "The onsets rest on HSE06's gap, which is too narrow in such crystals, and leave out excitons, which lower a real edge and so take back much of that error, or reverse it. In our two tests, that gap lay 0.3 and 0.4 eV above the measured edge of absorption.", "The remaining notes are on the crystal's structure and ground state.", "In a crystal of molecules, the gap in r²SCAN+rVV10 was typically 35 to 45% narrower than by G₀W₀ in our tests."], "values": {"refractive_index_at_long_wavelengths": 1.88, "electronic_permittivity": 3.61, "refractive_index_at_589_nm": 1.98, "refractive_index_at_589_nm_by_polarisation": {"along b": 1.6, "at 30° from a": 1.84, "at 33° from c": 2.5}, "birefringence_at_long_wavelengths": 0.706, "birefringence_at_589_nm": 0.896, "abbe_number": 10, "onset_of_direct_absorption_at_1_per_μm_eV": 3.56, "onset_above_band_gap_eV": 0.09, "onset_of_direct_absorption_at_10_per_μm_eV": 3.61, "direct_absorption_at_589_nm_per_μm": 0, "efficiency_of_an_ideal_solar_cell_0.5_μm_thick_by_direct_absorption_percent": 1.0}, "structure": {"cell": {"a": 5.85, "b": 12.489, "c": 9.103, "beta": 93.34}, "sites": [["C", "4e", 0.0432, 0.1268, 0.4379], ["C", "4e", 0.076, 0.6055, 0.3629], ["C", "4e", 0.0967, 0.1374, 0.5946], ["C", "4e", 0.1422, 0.076, 0.1926], ["C", "4e", 0.1749, 0.657, 0.1198], ["C", "4e", 0.2009, 0.0864, 0.3415], ["C", "4e", 0.2339, 0.6465, 0.2689], ["C", "4e", 0.3032, 0.1261, 0.6671], ["C", "4e", 0.3231, 0.1388, 0.825], ["H", "4e", 0.047, 0.6572, 0.8396], ["H", "4e", 0.1255, 0.5975, 0.4788], ["H", "4e", 0.1594, 0.1555, 0.8763], ["H", "4e", 0.2669, 0.0446, 0.1202], ["H", "4e", 0.2958, 0.6915, 0.0472], ["H", "4e", 0.3702, 0.0624, 0.3837], ["H", "4e", 0.4022, 0.6701, 0.3136], ["H", "4e", 0.4588, 0.1086, 0.6122], ["O", "4e", 0.4977, 0.6328, 0.5991]], "relaxed_in": "r²SCAN+rVV10", "starting_structure": "a measured one from the Crystallography Open Database"}, "ground_state": {"method": "r²SCAN+rVV10", "program": "dft", "energy_above_hull_meV_per_atom": 209, "magnetic_order": "none"}, "notes_on_the_results": {"notes": ["Every transition is moved up by 0.80 eV, which makes the least direct gap 3.56 eV, as in HSE06. The band gap in HSE06 is 3.47 eV, and without phonons nothing is absorbed between the two.", "The transition across r²SCAN+rVV10's least direct gap, at Γ, is forbidden or nearly so: its Kane energy 2|p|²/m is under 0.01 eV. The first transition at that point whose mean Kane energy is 1 eV or more lies 0.31 eV higher. But absorption is strong just above that gap, so the transition across the least direct gap doesn't describe the edge.", "The polarisations' onsets lie close together: their spread, from where one reaches 1 per μm to where all do, is 0.02 eV.", "Up to 11 eV, the mean ε₂, smoothed by 0.1 eV, has peaks of 10 at 4.0 eV, 3.3 at 5.9 eV and 2.0 at 6.5 eV.", "The mean indices, the absorption, its onsets and the efficiency are from n and k averaged over the three principal polarisations, whose permittivities are the eigenvalues of the complex tensor. The electronic permittivity is the mean of those eigenvalues in the static limit, and so needn't be the mean index squared.", "The remaining notes are on the crystal's structure and ground state.", "Its volume ends 7% smaller than in the measured structure from which it began. The calculation leaves out thermal and zero-point expansion."]}, "run_times": {"this_property": ["HSE06 single point with band energies (72 atoms, 20 k-points, bands at 7 k-points): 65 s on 32 vCPUs (Intel Xeon).", "r²SCAN+rVV10 single point with independent-particle optics (72 atoms, 36 k-points, 18-point k-mesh for the optics, 266 bands, k·p interpolation between the k-points): 95 s on 16 vCPUs (Intel Xeon).", "r²SCAN+rVV10 single point with independent-particle optics (72 atoms, 36 k-points, 1 k-point for the optics, 99 empty bands): 31 s on 16 vCPUs (Intel Xeon).", "Together these used 68 vCPU-minutes."]}}